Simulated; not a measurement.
{"formula": "BaHf(BO3)2", "space_group": "R-3c", "property": "Seebeck coefficient against doping and temperature", "of": {"carriers": "holes"}, "method": {"name": "Boltzmann equation at a constant relaxation time, on r²SCAN's bands with spin–orbit coupling", "program": "The DFT code and BoltzTraP2 26.3.1", "known_error": "In our only tests with gaps over 1 eV in r²SCAN, on three oxides and TiCoSb, whose gaps reach 2.2 eV, it fell short of all 14 measured coefficients, typically by a third. Our checks add no k-points between the lines that a note describes, so a value can occasionally be off by several times what they show, above all where many bands cross near an edge, as in a supercell."}, "notes": ["Each mass is that of one parabolic band with as many holes and the same conductivity or Seebeck coefficient.", "The values without an axis are for grains of all orientations side by side.", "While one sign of carrier conducts, the coefficient depends on how the relaxation time changes with energy, and not on its length. The second set of values has scattering in proportion to the density of states, which in doped crystals missed measurements by more, nearly always falling short, and sometimes had the wrong sign.", "Doping only moves the Fermi level in the static crystal's bands, which is crude at 10²¹ per cm³. Phonon drag and polarons are left out, and whether the crystal can be so doped or so heated isn't calculated.", "The remaining notes are on the crystal's structure and ground state.", "The gap in r²SCAN is typically 20 to 30% too narrow, by our tests."], "caution": "Some of these results are doubtful; see the notes after them.", "structure": {"cell": {"a": 5.155, "c": 33.952}, "sites": [["Ba", "6a", 0, 0, 0.25], ["Hf", "6b", 0, 0, 0], ["B", "12c", 0, 0, 0.1312], ["O", "36f", 0.0334, 0.4593, 0.2971]], "relaxed_in": "r²SCAN", "starting_structure": "a measured one from the Crystallography Open Database"}, "values": {"net_doping_per_cm3": [1e+18, 1e+19, 1e+20, 1e+21], "seebeck_coefficient_microvolt_per_K": {"300 K": [666, 468, 272, 97], "600 K": [743, 545, 347, 157], "900 K": [787, 588, 390, 197]}, "seebeck_coefficient_with_scattering_by_density_of_states_microvolt_per_K": {"300 K": [630, 432, 237, 72], "600 K": [702, 504, 307, 117], "900 K": [740, 542, 344, 148]}, "seebeck_coefficient_by_axis_microvolt_per_K": {"a": {"300 K": [672, 474, 278, 100], "600 K": [748, 550, 352, 161], "900 K": [791, 593, 395, 200]}, "c": {"300 K": [637, 439, 242, null], "600 K": [709, 511, null, null], "900 K": [null, null, null, null]}}, "conductivity_over_relaxation_time_1e18_per_ohm_m_s": {"300 K": [0.0081, 0.081, 0.82, 8.3], "600 K": [0.008, 0.08, 0.79, 7.7], "900 K": [0.0071, 0.071, 0.7, 6.7]}, "conductivity_over_relaxation_time_by_axis_1e18_per_ohm_m_s": {"a": {"300 K": [0.01, 0.1, 1.0, 11], "600 K": [0.01, 0.1, 1.0, 10], "900 K": [0.0094, 0.094, 0.94, 9.0]}, "c": {"300 K": [0.0043, 0.043, 0.42, null], "600 K": [0.0032, 0.032, null, null], "900 K": [null, null, null, null]}}, "fermi_level_below_the_valence_band_top_eV": {"300 K": [-0.14, -0.08, -0.01, 0.09], "600 K": [-0.32, -0.2, -0.08, 0.07], "900 K": [-0.54, -0.36, -0.18, 0.03]}, "conductivity_mass_in_electron_masses": {"300 K": [3.5, 3.5, 3.4, 3.4], "600 K": [3.5, 3.5, 3.5, 3.7], "900 K": [4.0, 4.0, 4.0, 4.2]}, "seebeck_mass_in_electron_masses": {"300 K": [3.8, 3.8, 3.8, 3.5], "600 K": [3.5, 3.5, 3.4, 3.3], "900 K": [3.2, 3.2, 3.2, 3.1]}, "highest_power_factor_over_relaxation_time_1e10_W_per_m_K2_s": {"300 K": 8.7, "600 K": 19, "900 K": 26}, "doping_at_that_power_factor_per_cm3": {"300 K": 5e+20, "600 K": 9e+20, "900 K": 1e+21}, "seebeck_coefficient_at_that_power_factor_microvolt_per_K": {"300 K": 147, "600 K": 163, "900 K": 197}, "gap_of_these_bands_eV": 5.38}, "ground_state": {"method": "r²SCAN", "program": "dft", "energy_above_hull_meV_per_atom": 0, "magnetic_order": "none"}, "notes_on_the_results": {"notes": ["The bands have a gap of 5.38 eV, against a gap of 5.40 eV without spin–orbit coupling.", "Within 0.3 eV of their top, the valence bands have maxima at Γ (one valley), at the zone-boundary point k = (0, 0, 1.5) (one valley, 0.04 eV lower), at Γ (one valley, 0.23 eV lower) and at the zone-boundary point k = (0, 0, 1.5) (one valley, 0.28 eV lower). Here k is in the reciprocal axes of the conventional cell. Valleys with a barrier of under 15 meV between them count as one. Where two bands cross, the interpolation can make the crossing look like a valley.", "The sums count the calculated bands' states within 1.2 eV of the band edges, with BoltzTraP2's limit on the Fermi function's argument (fd._FD_XMAX) set to 60. For the second set, our script finds the mean squared velocity at each energy in bins of 0.005 meV, on up to eight randomly shifted k-meshes.", "BoltzTraP2 interpolated the bands from 116 k-points that symmetry leaves distinct, and misses further points near the edges by about 1 meV. The crystal's lattice planes lie up to 11.3 Å apart, so each k-point near a band edge was put on a line of 16 across the zone, at right angles to those planes. As a check, the sums were repeated with lines of half as many, and with a Fourier series that is smoother from one line to the next, each time with other random shifts. That changes the given tables of Seebeck coefficients and conductivities by 5% or less, with a coefficient's size taken as at least 86 μV/K and at most 500. Any that it changes by over 5%, or doesn't give, is null, as is an axis's coefficient wherever its conductivity is. So is any mass or power factor that rests on one, or itself changes by over 10%, or whose best doping isn't settled.", "The highest power factor is sought among the dopings of 10¹⁷ to 10²¹ per cm³ that give the coefficient the carriers' own sign, and leave the Fermi level within 0.5 eV of the gap. At 900 K it is still rising at one of those limits.", "The remaining notes are on the crystal's structure and ground state.", "The crystal's relaxation began in space group R3c with 20 atoms in the primitive cell, and ended within 0.03 Å of the higher symmetry of space group R-3c."]}, "run_times": {"this_property": ["r²SCAN+SOC single point with band energies, 3 runs (20 atoms, 49 k-points): from 37 s (bands at 28 k-points) to 2.4 min (bands at 84 k-points) on 16 vCPUs, summing to 3.7 min.", "BoltzTraP2, band interpolation and Boltzmann transport, 3 runs (20 atoms, 22 bands): from 23 s to 37 s (both of those: 116 irreducible k-points) on 4 vCPUs (AMD EPYC), summing to 94 s.", "BoltzTraP2, band interpolation and search for valleys (20 atoms, 22 bands, 38 irreducible k-points): 3 s on 4 vCPUs (AMD EPYC).", "Together these used 65 vCPU-minutes."]}}